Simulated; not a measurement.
{"formula": "Tl2PdI4", "space_group": "P4/mmm", "property": "effective masses", "method": {"name": "r²SCAN+rVV10 without spin–orbit coupling or phonons, as the bare bands' conductivity masses, averaged over each edge's carriers at 300 K", "program": "The DFT code and BoltzTraP2 26.3.1"}, "notes": ["A carrier's mass is the harmonic mean over directions.", "The distance to the next band is the least at one k-point, among the states within 0.1 eV of the edge.", "Spin–orbit coupling on its heavy atoms can change the masses markedly.", "The remaining notes are on the crystal's structure and ground state.", "With spin–orbit coupling a gap in r²SCAN+rVV10 is usually too narrow, so it needn't be nearer the real one than the gap without."], "caution": "Some of these results are doubtful; see the notes after them.", "values": {"electron_mass_mₑ": 0.53, "electron_masses_by_direction_mₑ": {"in the ab plane": 0.38, "along c": 2.9}, "electron_density_of_states_mass_mₑ": 0.7, "effective_density_of_conduction_states_at_300_K_per_cm3": 1.5e+19, "conduction_bottom_at": "M", "distance_to_the_next_conduction_band_eV": 2.8, "hole_mass_mₑ": 0.54, "hole_masses_by_direction_mₑ": {"in the ab plane": 0.75, "along c": 0.35}, "hole_density_of_states_mass_mₑ": 0.51, "effective_density_of_valence_states_at_300_K_per_cm3": 9.2e+18, "valence_top_at": "Γ", "distance_to_the_next_valence_band_eV": 0.24}, "structure": {"cell": {"a": 7.894, "c": 4.441}, "sites": [["Tl", "2e", 0, 0.5, 0.5], ["Pd", "1a", 0, 0, 0], ["I", "4j", 0.2358, 0.2358, 0]], "relaxed_in": "r²SCAN+rVV10", "starting_structure": "a calculated one, made by putting other elements into a structure from the Materials Project or the Crystallography Open Database and relaxing it with the learned potential PET-OMat"}, "ground_state": {"method": "r²SCAN+rVV10", "program": "dft", "energy_above_hull_meV_per_atom": 35, "magnetic_order": "none"}, "notes_on_the_results": {"notes": ["The gap of these bands, 0.57 eV, is well under HSE06's with spin–orbit coupling, 1.06, so their edges may be other states than the real ones, or have other shapes.", "The remaining notes are on the crystal's structure and ground state.", "In our tests on compounds of Rh, Ir, Pd, Pt or Au with oxygen or a halogen, so narrow a gap in r²SCAN+rVV10 was typically 45 to 65% narrower than HSE06's, which may itself be too wide."], "on_the_method": {"known_error": "These bands' gap is far from HSE06's, which our tests don't cover, and a light band's mass can then be off by a factor of two or more."}}, "run_times": {"this_property": ["r²SCAN+rVV10 single point with band energies (7 atoms, 80 k-points, bands at 30 k-points): 34 s on 4 vCPUs (Intel Xeon).", "r²SCAN+rVV10 single point with band energies, 5 runs (7 atoms, 80 k-points): from 8 s (bands at 135 k-points) to 26 s (bands at 320 k-points) on 16 vCPUs, summing to 72 s.", "BoltzTraP2, band interpolation and Boltzmann transport (7 atoms, 5 bands, 490 irreducible k-points): 10 s on 4 vCPUs (AMD EPYC).", "Together these used 22 vCPU-minutes."]}}